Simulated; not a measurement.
{"formula": "DyCuW2O8", "space_group": "P-1", "property": "electronic permittivity and Born charges", "method": {"name": "HSE06 perturbation theory, with the ions held, on the structure from r²SCAN", "program": "our DFT code", "known_error": "In our tests of HSE06 on 19 crystals without moments, the electronic permittivity was typically 2% from the measured one, and at worst 35% too low, but no tested crystal had 4f in the core."}, "notes": ["The indices and the reflectance, at normal incidence, hold well below the gap and above the vibrations, and the polarisability is by Clausius and Mossotti's relation. A single permittivity is a mean over directions, and the single index and the reflectance follow from the mean electronic permittivity. The principal indices are listed lowest first, and the birefringence is their spread.", "Tensors have x along a and y in the plane of a and b, and a Born tensor is that of the atom at its site's listed position, with a row for each direction of the field. An element's sites are numbered in the structure's order.", "The structure's stability wasn't tested in HSE06.", "The values leave out spin–orbit coupling.", "The remaining notes are on the crystal's structure and ground state.", "Dy is calculated as trivalent, with its 4f electrons held in the core, so their moment and levels are left out. Its PAW file is pslibrary's, regenerated with an added f projector that was set by agreement with VASP.", "r²SCAN binds monovalent Cu in oxides too weakly against divalent Cu and the metal, by about 0.1 eV for each Cu atom in our test against measurement. So it makes Cu₂O unstable against CuO and Cu, though the real one is stable.", "r²SCAN puts Cu's and Ag's filled d levels too high, so such a compound's gap is typically 0.8 to 1.5 eV too narrow, and can close.", "The ground state's values with spin–orbit coupling are our DFT code's without it, plus the changes that VASP finds in r²SCAN, since our DFT code can't add it with our PAW files that hold 4f electrons in the core."], "caution": "Some of these results are doubtful; see the notes after them.", "structure": {"cell": {"a": 5, "b": 6.012, "c": 6.029, "alpha": 109.62, "beta": 91.91, "gamma": 113.22}, "sites": [["Dy", "1a", 0, 0, 0], ["Cu", "1f", 0.5, 0, 0.5], ["W", "2i", 0.2436, 0.4797, 0.6715], ["O", "2i", 0.0061, 0.2544, 0.7868], ["O", "2i", 0.0327, 0.6936, 0.6687], ["O", "2i", 0.4563, 0.2954, 0.5238], ["O", "2i", 0.4907, 0.2661, 0.0711]], "relaxed_in": "r²SCAN", "starting_structure": "a calculated one from the Materials Project"}, "values": {"electronic_permittivity": 4.39, "refractive_index": 2.1, "principal_refractive_indices": [1.974, 2.135, 2.172], "birefringence": 0.198, "reflectance_below_the_gap": 0.125, "electronic_polarisability_Å3_per_formula_unit": 19.5, "electronic_permittivity_tensor": [[4.68, -0.07, -0.01], [-0.07, 4.49, 0.25], [-0.01, 0.25, 4.0]], "born_charges_e": [{"site": "Dy", "mean": 4.81, "tensor": [[3.99, 0.71, -0.77], [0.3, 5.59, 0.23], [0.7, 0.62, 4.86]]}, {"site": "Cu", "mean": 0.88, "tensor": [[0.92, 0.35, 0.21], [0.22, 1.03, 0.19], [0.15, -0.01, 0.69]]}, {"site": "W", "mean": 5.84, "tensor": [[6.71, 0.25, 0.14], [-0.08, 5.35, 0.21], [-0.2, -0.09, 5.46]]}, {"site": "O1", "mean": -2.11, "tensor": [[-1.41, -0.96, 0.31], [-0.56, -3.34, 1.13], [0.14, 1.31, -1.58]]}, {"site": "O2", "mean": -2.49, "tensor": [[-3.09, 1.1, -0.48], [1.1, -1.86, -0.39], [-0.18, -0.3, -2.54]]}, {"site": "O3", "mean": -1.92, "tensor": [[-2.75, 0.07, 1.12], [0.23, -1.56, -0.05], [0.94, 0.11, -1.45]]}, {"site": "O4", "mean": -2.16, "tensor": [[-1.92, -0.97, -0.8], [-0.95, -1.9, -1.11], [-1.14, -1.33, -2.67]]}]}, "ground_state": {"method": "r²SCAN", "program": "our DFT code", "energy_above_hull_meV_per_atom": 27, "magnetic_order_without_4f_moments": "none"}, "notes_on_the_results": {"notes": ["Where the gap without exact exchange is narrow or closed, as it is here, HSE06's electronic permittivity can be far off."]}, "run_times": {"this_property": ["Our DFT code, HSE06 single point (12 atoms, 36 k-points): 66 s on 16 vCPUs (Intel Xeon).", "Our DFT code, HSE06 DFPT permittivity and Born charges with their ground state (12 atoms, 36 k-points, 4×4×4 k-mesh for the field's response in a reduced basis, 384-point k-mesh for the sum of the electric susceptibility, 12-point k-mesh for the exact exchange in that response): 47 min on 16 vCPUs (Intel Xeon).", "Together these used 13 vCPU-hours."]}}